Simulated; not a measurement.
{"what": "Modifying a surface, as before an etch: added HF, on fluorinated monoclinic ZrO₂(001), with 7.5 bridging F per nm²", "coverage": "2 HF molecules in the cell, which is 1.9 per nm², or 1/2 for each (1×1) cell of the unreconstructed face", "series": "The coverage changes, through 1, 2, 4, 6 and 8 in the cell.", "method": "Plane-wave PAW DFT in our DFT code, with a smooth cutoff centred on 570 eV, a Γ-centred 2×2 mesh, a dipole correction, and Gaussian smearing of 0.02 eV, extrapolated to zero. Slabs and gases were relaxed in r²SCAN+rVV10. RPBE, rev-vdW-DF2 and HSE06 are single points on the r²SCAN+rVV10 structures and lattice, and of those only rev-vdW-DF2 has dispersion. The cell keeps the untreated lattice, so a modified layer can be strained. Energies have no zero-point, thermal or spin–orbit terms, and none is a barrier. Each slab's energy had a search for lower electronic states, spin-polarised ones included (a lighter one in HSE06). Each gas is the lowest of a few shapes, in each functional's own lowest spin, which needn't be the measured ground state.", "starting_surface": "Zr₃₂F₁₆O₅₆, over 107.3 Å². The slab was cut from the bulk crystal, with 4 trilayers, of which the lowest is held. Water was split on it, at places that were sought with the learned potential PET-MAD and ranked in r²SCAN+rVV10, and each OH was then replaced by F. Its back has the same ending, which is held too.", "search": "Basin hopping with short anneals, on the learned potentials PET-MAD-XS and PET-MAD-S (1.6), which have no spin, tried 5,850 structures, with the added atoms on the surface, in its bonds and beneath it. The surface's own atoms could move, but none was added or lost. A structure didn't count if a molecule had come off (but for a hydride that hydrogen bonds hold), if two like added atoms had bonded, if one lay among the held atoms, or if it stood over 6 Å above the starting top. DFT calculated 16 of them and relaxed 9, with PET-MAD-S choosing the optimiser's steps. The lowest in this cell needn't be the real surface's form, nor one that it can reach.", "known_errors": "This surface's values haven't been checked against measurements. On elemental metals, r²SCAN+rVV10 overbound 14 measured adatoms by a mean 12% of their bonds (0.41 eV), and RPBE erred by 5%. Against nine measured enthalpies of reactions among main-group gases, the bare electronic energies were off by a mean 2% (0.16 eV) in r²SCAN+rVV10, 8% in RPBE, 5% in rev-vdW-DF2 and 2% in HSE06. Against four of tungsten's fluorides, which also lack spin–orbit coupling, r²SCAN+rVV10 overbound by a mean 7% (0.9 eV). Removal energies haven't been checked against measurements, and aren't etch rates. They can jump by several eV between coverages, with how well the hole heals. Of about 1,600 whose remaining atoms another calculation also reached, a fifth were over 10% lower with the rest in its lowest known form. RPBE's removal energies can be far below the others'. In one test each on Si, TiN and HfO₂, relaxing the slabs in RPBE at its own volume raised them by 1, 5 and 19% (up to 0.65 eV), which closed under a fifth of that difference. A second search, twice as hard and from another seed, ended over 0.05 eV a cell above or below the first in 3 of 78 plain overlayers, and in 33 of 76 rebuilt layers. Those 33 differed by a median 3% of the mean reaction energy (0.04 eV), and four by over 10%. On the same structures and one k-point, VASP differed from our DFT code by a mean 0.7% in both 173 reaction energies (0.01 eV) and 100 removal energies (0.03 eV).", "lowest_structure_in_r²SCAN+rVV10": "The added atoms lie on the surface, and break none of its back bonds. Still whole: 0 of the 2 HF.", "reaction_energies_eV (negative is downhill)": [{"reaction": "HF(g) → HF(surface, split or whole)", "mean_from_the_starting_surface": {"r²SCAN+rVV10": -1.62, "RPBE": -0.9, "rev-vdW-DF2": -1.41, "HSE06": -1.34}, "methods_on_its_sign": "they agree", "mean_from_1_to_2_in_the_cell": {"r²SCAN+rVV10": -1.72, "RPBE": -0.95, "rev-vdW-DF2": -1.5, "HSE06": -1.4}}], "taking_off_an_atom": {"about": "The energy to take one atom of the surface into the gas, alone or with ligands from within 5 Å. PET-MAD-S ranked up to 12 unlike atoms that have enough within that reach, mostly with only their own and the nearest others, and DFT relaxed what the easiest of those left behind. That had no further search, so each value is an upper bound on its reaction's energy in this cell. A lone atom was taken from a modified site. Bonds and moves are net changes, since a like atom can drop into the hole. Only these products were tried.", "from_this_surface": [{"leaves_as": "ZrF₄(g)", "its_unpaired_electrons_in_r²SCAN+rVV10": 0, "energy_eV": {"r²SCAN+rVV10": 5.12, "RPBE": 1.98, "rev-vdW-DF2": 4.23, "HSE06": 3.79}, "methods_on_the_sign": "they agree", "bonds_cut": {"Zr–O": 4, "Zr–F": 3}, "its_ligands": "It had 3 of its 4 ligands, and took 1 from other atoms.", "atoms_tried": 4, "largest_move_of_the_rest_Å": 1.2}, {"leaves_as": "H₂O(g)", "its_unpaired_electrons_in_r²SCAN+rVV10": 0, "energy_eV": {"r²SCAN+rVV10": 1.78, "RPBE": 0.84, "rev-vdW-DF2": 1.56, "HSE06": 1.45}, "methods_on_the_sign": "they agree", "bonds_cut": {"Zr–O": 2, "O–H": 1}, "net_bonds_gained_by_the_rest": {"Zr–F": 1}, "its_ligands": "It had 1 of its 2 ligands, and took 1 from other atoms.", "atoms_tried": 3, "largest_move_of_the_rest_Å": 2.46, "with_the_rest_in_its_lowest_known_form": {"about": "Another calculation reached a lower structure of the remaining atoms, as the surface with O replaced by 2 F (1 in the cell). Getting there from this one may take several hops, which weren't calculated.", "energy_eV": {"r²SCAN+rVV10": 1.36, "RPBE": 0.54, "rev-vdW-DF2": 1.18, "HSE06": 1.07}}}]}, "the_modified_layer": {"about": "All in r²SCAN+rVV10, as means over each group. For the surface's own atoms, two numbers are the values before and after the modification. Bonds are judged by distance. A back bond joins two of the starting surface's atoms, other than H and terminal groups, and counts as broken once it's 25% longer or another atom has gone into it. ICOHP (more negative for a stronger covalent bond, and not a bond energy) and the bond order ICOBI come from our DFT code's own, still provisional projection, and compare only between bonds of the same elements. Bader's charges are left out where their basins are in doubt. Löwdin's depend on the projection, and show only trends.", "added_atoms": [{"atoms": "2 F, bonded to 1 Zr", "height_over_those_Å": 1.66, "Bader_charge_e": -0.71, "Löwdin_charge_e": -0.46, "F–Zr": {"length_Å": 1.951, "ICOHP_eV": -6.04, "ICOBI": 0.75}}, {"atoms": "2 H, bonded to 1 O", "height_over_those_Å": 0.67, "Bader_charge_e": 0.66, "Löwdin_charge_e": 0.43, "H–O": {"length_Å": 0.973, "ICOHP_eV": -9.3, "ICOBI": 0.74}}], "lowest_and_highest_added_atom_over_the_starting_top_Å": [0.46, 0.73], "mean_distance_to_the_nearest_like_added_atom_Å": {"H": 5.13, "F": 5.13}, "the_surface's_atoms": [{"atoms": "2 O, bonded to 1 H of the added atoms", "rise_Å": 0.02, "Bader_charge_e": [-1.19, -1.29], "change_of_Löwdin_charge_e": -0.06, "back_bonds_an_atom": {"before": 2.0, "kept": 2.0}, "kept_back_bonds": {"to": "Zr", "length_Å": [1.951, 2.102], "ICOHP_eV": [-6.77, -4.42], "ICOBI": [0.981, 0.565]}}, {"atoms": "2 Zr, bonded to 1 F of the added atoms", "rise_Å": 0.22, "Bader_charge_e": [2.69, 2.79], "change_of_Löwdin_charge_e": 0.09, "back_bonds_an_atom": {"before": 6.0, "kept": 6.0}, "kept_back_bonds": {"to": "F, O", "length_Å": [2.087, 2.166], "ICOHP_eV": [-4.61, -3.79], "ICOBI": [0.594, 0.465]}}], "broken_back_bonds_in_the_cell": 0}, "levels_eV": {"about": "The edges are the highest filled and lowest empty levels on the mesh, from the vacuum over the top face. The whole slab's are often states of its untreated back, so the upper half's take only levels with a third or more of their weight above about the starting slab's middle, and can jump by 1 eV or more as a level crosses that share. They are a thin slab's, which may be surface states, and aren't the bulk's ionisation energy or electron affinity.", "edges": {"r²SCAN+rVV10": {"before": {"whole_slab": [-8.14, -3.7], "upper_half": [-8.15, -3.7]}, "after": {"whole_slab": [-8.38, -4.02], "upper_half": [-8.52, -4.02]}}, "HSE06": {"before": {"whole_slab": [-8.92, -3.36], "upper_half": [-8.93, -3.36]}, "after": {"whole_slab": [-9.19, -3.69], "upper_half": [-9.31, -3.69]}}}, "rise_of_the_vacuum_level_over_the_held_atoms'_potential": {"r²SCAN+rVV10": 0.25, "RPBE": 0.24, "rev-vdW-DF2": 0.22, "HSE06": 0.27}}, "other_structures": {"others_that_r²SCAN+rVV10_relaxed_to_within_0.01_to_0.2_eV_a_cell": 2, "some_with_other_sites_or_bonds (which needn't be the next lowest)": [{"r²SCAN+rVV10_energy_above_this_one_eV_a_cell": 0.05, "added_atoms": "2 F bonded to 1 Zr; 2 H bonded to 1 O. Broken bonds of the surface's own: 2. New ones: 2."}]}, "structure": {"about": "Relaxed in r²SCAN+rVV10, in Cartesian Å, and without its 64 deepest atoms.", "cell": [[10.255, 0.0, 0.0], [0.0, 10.464, 0.0], [0.0, 0.0, 30.0]], "added": ["F 4.73 0.78 13.21", "F 9.86 0.78 13.21", "H 1.53 0.93 12.94", "H 6.66 0.93 12.94"], "others": ["F 2.74 9.19 12.51", "F 7.87 9.19 12.51", "F 2.84 3.84 12.36", "F 7.96 3.84 12.36", "O 7.28 1.26 12.27", "O 2.15 1.26 12.27", "O 7.71 6.58 12.23", "O 2.58 6.58 12.23", "F 5.46 4.25 11.84", "F 0.34 4.25 11.84", "F 5.44 9.34 11.70", "F 0.32 9.34 11.70", "Zr 3.85 0.26 11.55", "Zr 8.98 0.26 11.55", "Zr 3.80 5.45 11.29", "Zr 8.93 5.45 11.29", "Zr 6.89 7.97 11.05", "Zr 1.77 7.97 11.05", "Zr 6.75 2.82 10.96", "Zr 1.63 2.82 10.96", "O 0.06 6.82 10.68", "O 5.18 6.82 10.68", "O 5.05 1.70 10.66", "O 10.18 1.70 10.66", "O 3.26 9.21 10.03", "O 8.39 9.21 10.03", "O 3.16 3.98 9.91", "O 8.28 3.98 9.91", "O 7.84 1.33 9.76", "O 2.71 1.33 9.76", "O 7.92 6.53 9.67", "O 2.80 6.53 9.67", "O 5.91 3.63 9.17", "O 0.79 3.63 9.17", "O 6.04 8.78 9.16", "O 0.92 8.78 9.16", "Zr 4.38 7.67 8.78", "Zr 9.50 7.67 8.78", "Zr 4.30 2.39 8.76", "Zr 9.43 2.39 8.76"]}, "run_times": ["r²SCAN+rVV10 relaxation of the starting surface in our DFT code, with other functionals' single points (104 atoms): 1,384 s on 16 vCPUs (Intel Xeon).", "r²SCAN+rVV10 relaxations of a gas in our DFT code, with other functionals' single points, 3 runs (2 to 5 atoms): 324 to 1,851 s each on 8 vCPUs (AMD EPYC, Intel Xeon).", "relaxations with the treatment undone, on the learned potential PET-MAD-S (1.6): 86 s on 16 vCPUs (Intel Xeon).", "HSE06 single points in our DFT code, from r²SCAN+rVV10's states (104 atoms): 1,161 s on 32 vCPUs (AMD EPYC 9755).", "basin hopping on the learned potentials PET-MAD-XS and PET-MAD-S (1.6), 2 runs (108 atoms): 1,252 to 1,281 s each on 16 vCPUs (AMD EPYC).", "r²SCAN+rVV10 relaxations of a coverage's candidates in our DFT code, with other functionals' single points (108 atoms): 3,691 s on 16 vCPUs (Intel Xeon).", "r²SCAN+rVV10 relaxations of the surfaces that products leave behind, in our DFT code, with other functionals' single points (103 atoms): 2,414 s on 16 vCPUs (AMD EPYC).", "HSE06 single points in our DFT code, from r²SCAN+rVV10's states (108 atoms): 98 s on one H100."]}